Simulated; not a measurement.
{"material": "amorphous Sc₀.₆Tb₀.₄O₁.₅ on Si", "family": "amorphous insulators on silicon, germanium and other cubic channels", "design": {"channel": "Si", "host": "Sc", "guest": "Tb", "share": 0.4, "nitrogen": 0}, "what": "one periodic stack of amorphous Sc₀.₆Tb₀.₄O₁.₅ and Si(001), with two interfaces", "formula": "Sc28Tb18O85Si88", "method": "A stack is periodic, with two abrupt interfaces on Si(001), and has no native oxide, interlayer, hydrogen or fixed charge. The insulator has just enough extra anions to take the electrons of the faces' cut bonds. The insulator was melted and quenched between the faces by the learned potential PET-MAD, with every mass set to 25 u, under restraints that keep the channel whole, its back bonds free of anions, the anions apart and the film unpolarised. Then r²SCAN relaxed it for up to about eight steps at one k-point, with the channel's inner planes held, and lined up the two sides by the potentials at their atoms. The insulator's edges are medians over 6 cells of the glass alone, which PET-MAD quenched and r²SCAN relaxed. They are from PBE0 with 1/ε∞ of exact exchange, in one snapshot of PET-MAD's zero-point and 300 K vibrations. The channel's edges are HSE06's at r²SCAN's lattice, with the valence edge raised as spin–orbit coupling raises r²SCAN's. The code is our DFT code, but for the channel's lattice and spin–orbit shift and the glass's ε∞, which are VASP's.", "check_against_measurements": {"summary": "This method failed its check, against internal photoemission from one group on 12 channels and photoemission from seven groups on silicon. Between channels, a change in the insulator's conduction edge over the channel's valence edge was 0.68 eV off (root mean square), where 0.5 was allowed and predicting no change gives 0.70. A change of insulator was 0.69 eV off for electrons, against 0.64, and 0.87 for holes, against 0.92. Without silica, both were about twice as far off as predicting no change. Against internal photoemission, the conduction edges of insulators other than silica lay 0.5 eV too low on silicon, on average, and 0.5 eV too high on germanium. Barriers for holes were 0.7 eV too high on average, and Al₂O₃'s and HfO₂'s on silicon 0.9 to 2.3 eV too high. Nine of the alloy channels weren't compared, SiGe among them. The channel's gap, which the barrier for electrons subtracts, is unchecked, as are the density, the permittivity and the bonds.", "properties": {}}, "known_limit": "Where our DFT code holds a lanthanide's 4f shell in the core, it uses pslibrary's PAW files with an added f projector. That projector was set by agreement with VASP, so a repeat in VASP isn't wholly independent.", "caveats": ["The potential feels no long-range field, and it sets where the ions near the interface end up, and so the interface's dipole. Melting eight pairs again in r²SCAN moved their mean barriers by up to 0.7 eV, and the standard errors leave that out.", "A stack has a gap if r²SCAN gives it over 0.3 eV at its one k-point. The others are averaged in, and the mean is unsound if they are the majority.", "The learned potential treated Tb as Y. DFT has Tb with its 4f shell in the core, so the edges leave out any 4f levels.", "By our own rule, a cell is partly crystallised if its cations' strongest Bragg peak is over half a perfect crystal's. Glassy ones have 0.15 to 0.4 of it, and some lie between.", "The hybrid's gaps of these glasses can miss those of real films by about 2 eV either way. Silica's is 9.9 eV against a measured 8.9 (Afanas'ev and Stesmans, 2000)."], "against_photoemission": "This very pair wasn't compared. In the check's Sc₂O₃ on Si, the insulator's conduction edge over the channel's valence edge is 0.33 eV below one group's measured value, and the barrier for holes is 0.51 eV above what follows from that group's gap of the insulator. This design may miss by another amount.", "this_stack": {"electron_barrier_ev": 1.414, "hole_barrier_ev": 3.077, "r2scan_gap_at_one_k_point_ev": 1.186}, "mean_of_all_stacks": {"electron_barrier_ev": 1.682, "hole_barrier_ev": 2.811, "percent_with_a_gap": 90.0}, "partly_crystallised": false, "strongest_bragg_peak_of_the_cations": 0.202, "mean_atom_of_the_channel_faces": {"bonds_to_insulator_anions": 2.0, "bonds_to_insulator_cations": 0.0, "bonds_along_the_face": 0.0, "share_with_under_four_bonds": 0.0}, "largest_force_left_ev_angstrom": 0.109, "quench_ps": 13.8, "structure_from_learned_potential": {"lattice_angstrom": [[10.88, 0.0, 0.0], [0.0, 10.88, 0.0], [0.0, 0.0, 31.492]], "sites_fractional": [["Si", 0.9723, 0.989, 0.4393], ["Si", 0.2653, 0.2583, 0.4338], ["Si", 0.9989, 0.5003, 0.4224], ["Si", 0.2072, 0.6916, 0.4412], ["Si", 0.4969, 0.0038, 0.4297], ["Si", 0.79, 0.3042, 0.4366], ["Si", 0.4676, 0.4784, 0.4371], ["Si", 0.7636, 0.7754, 0.4297], ["Si", 0.1316, 0.3694, 0.387], ["Si", 0.3759, 0.1296, 0.3872], ["Si", 0.1226, 0.8692, 0.3992], ["Si", 0.3622, 0.618, 0.3924], ["Si", 0.6273, 0.3859, 0.3935], ["Si", 0.8759, 0.1355, 0.393], ["Si", 0.6214, 0.8783, 0.3867], ["Si", 0.8735, 0.6359, 0.386], ["Si", 0.0011, 0.2475, 0.3458], ["Si", 0.2465, 0.9956, 0.3491], ["Si", 0.0058, 0.7574, 0.3464], ["Si", 0.2499, 0.4985, 0.3445], ["Si", 0.5059, 0.2556, 0.3468], ["Si", 0.7517, 0.0062, 0.3466], ["Si", 0.4944, 0.7457, 0.3475], ["Si", 0.7477, 0.5044, 0.346], ["Si", 0.125, 0.125, 0.3023], ["Si", 0.375, 0.375, 0.3023], ["Si", 0.125, 0.625, 0.3023], ["Si", 0.375, 0.875, 0.3023], ["Si", 0.625, 0.125, 0.3023], ["Si", 0.875, 0.375, 0.3023], ["Si", 0.625, 0.625, 0.3023], ["Si", 0.875, 0.875, 0.3023], ["Si", 0.0, 0.0, 0.2591], ["Si", 0.25, 0.25, 0.2591], ["Si", 0.0, 0.5, 0.2591], ["Si", 0.25, 0.75, 0.2591], ["Si", 0.5, 0.0, 0.2591], ["Si", 0.75, 0.25, 0.2591], ["Si", 0.5, 0.5, 0.2591], ["Si", 0.75, 0.75, 0.2591], ["Si", 0.125, 0.375, 0.2159], ["Si", 0.375, 0.125, 0.2159], ["Si", 0.125, 0.875, 0.2159], ["Si", 0.375, 0.625, 0.2159], ["Si", 0.625, 0.375, 0.2159], ["Si", 0.875, 0.125, 0.2159], ["Si", 0.625, 0.875, 0.2159], ["Si", 0.875, 0.625, 0.2159], ["Si", 0.0, 0.25, 0.1727], ["Si", 0.25, 0.0, 0.1727], ["Si", 0.0, 0.75, 0.1727], ["Si", 0.25, 0.5, 0.1727], ["Si", 0.5, 0.25, 0.1727], ["Si", 0.75, 0.0, 0.1727], ["Si", 0.5, 0.75, 0.1727], ["Si", 0.75, 0.5, 0.1727], ["Si", 0.125, 0.125, 0.1296], ["Si", 0.375, 0.375, 0.1296], ["Si", 0.125, 0.625, 0.1296], ["Si", 0.375, 0.875, 0.1296], ["Si", 0.625, 0.125, 0.1296], ["Si", 0.875, 0.375, 0.1296], ["Si", 0.625, 0.625, 0.1296], ["Si", 0.875, 0.875, 0.1296], ["Si", 1.0, 0.999, 0.084], ["Si", 0.2467, 0.2501, 0.0849], ["Si", 0.9986, 0.5005, 0.0871], ["Si", 0.2494, 0.7506, 0.0863], ["Si", 0.4977, 0.0003, 0.0849], ["Si", 0.7507, 0.2492, 0.0858], ["Si", 0.4985, 0.501, 0.0861], ["Si", 0.7516, 0.7498, 0.0844], ["Si", 0.115, 0.3731, 0.0428], ["Si", 0.3635, 0.12, 0.0404], ["Si", 0.1258, 0.8709, 0.0408], ["Si", 0.3699, 0.6214, 0.0427], ["Si", 0.6261, 0.3798, 0.0436], ["Si", 0.8752, 0.1252, 0.0402], ["Si", 0.6256, 0.8746, 0.0405], ["Si", 0.8784, 0.6216, 0.0418], ["Si", 0.9725, 0.2743, 0.9959], ["Si", 0.2583, 0.9763, 0.9925], ["Si", 0.0243, 0.7232, 0.9981], ["Si", 0.2253, 0.5102, 0.0004], ["Si", 0.5122, 0.2349, 0.0051], ["Si", 0.729, 0.0223, 0.9968], ["Si", 0.4767, 0.7654, 0.0011], ["Si", 0.7657, 0.4862, 0.9978], ["O", 0.9287, 0.4683, 0.6209], ["Sc", 0.1672, 0.0432, 0.8709], ["Tb", 0.4827, 0.0355, 0.5813], ["O", 0.4195, 0.413, 0.6438], ["O", 0.9609, 0.2705, 0.8255], ["O", 0.6644, 0.3351, 0.6351], ["O", 0.5127, 0.8446, 0.5446], ["Tb", 0.626, 0.1723, 0.9178], ["O", 0.269, 0.6991, 0.4898], ["O", 0.9687, 0.7894, 0.9575], ["O", 0.4028, 0.6456, 0.5969], ["O", 0.0605, 0.8795, 0.8613], ["O", 0.7601, 0.4365, 0.7787], ["O", 0.0074, 0.6606, 0.7218], ["O", 0.6144, 0.5501, 0.8595], ["O", 0.1525, 0.9573, 0.6708], ["Tb", 0.9017, 0.8944, 0.9061], ["Sc", 0.8506, 0.2733, 0.7603], ["O", 0.3299, 0.9571, 0.8637], ["Sc", 0.0839, 0.3781, 0.6179], ["O", 0.2296, 0.4536, 0.583], ["Sc", 0.3609, 0.9431, 0.8013], ["Tb", 0.5332, 0.2636, 0.5097], ["O", 0.7624, 0.7694, 0.8831], ["O", 0.3329, 0.6239, 0.7089], ["O", 0.2215, 0.1612, 0.7088], ["O", 0.9009, 0.4058, 0.4463], ["Sc", 0.8975, 0.0768, 0.8173], ["O", 0.269, 0.4447, 0.9561], ["Sc", 0.5287, 0.2798, 0.6746], ["O", 0.7842, 0.8928, 0.539], ["O", 0.0438, 0.9696, 0.5901], ["O", 0.792, 0.9288, 0.8011], ["O", 0.8208, 0.5046, 0.6968], ["Sc", 0.6676, 0.5349, 0.7337], ["Sc", 0.541, 0.7796, 0.6204], ["O", 0.6214, 0.1325, 0.9912], ["O", 0.9866, 0.0456, 0.4873], ["Sc", 0.3434, 0.2975, 0.594], ["O", 0.3924, 0.9004, 0.6366], ["O", 0.0049, 0.2658, 0.6659], ["O", 0.8638, 0.3765, 0.9852], ["Sc", 0.1351, 0.3219, 0.7162], ["O", 0.2878, 0.7434, 0.7946], ["O", 0.6294, 0.1309, 0.5476], ["O", 0.4609, 0.4021, 0.805], ["Sc", 0.2967, 0.5593, 0.6472], ["O", 0.0491, 0.4289, 0.8832], ["O", 0.1277, 0.617, 0.979], ["Sc", 0.3556, 0.2464, 0.8177], ["O", 0.7035, 0.7111, 0.4704], ["O", 0.238, 0.2194, 0.8712], ["O", 0.3295, 0.9148, 0.7312], ["O", 0.0415, 0.583, 0.8108], ["Sc", 0.9439, 0.2721, 0.8926], ["O", 0.7541, 0.0043, 0.9458], ["Sc", 0.8306, 0.3472, 0.6629], ["O", 0.5797, 0.0771, 0.4645], ["O", 0.8818, 0.7761, 0.6588], ["Tb", 0.1583, 0.1006, 0.5333], ["O", 0.5027, 0.7545, 0.8697], ["Tb", 0.4124, 0.6031, 0.8376], ["Tb", 0.872, 0.8386, 0.7335], ["Sc", 0.0484, 0.0941, 0.641], ["O", 0.5087, 0.7207, 0.9534], ["O", 0.1991, 0.0622, 0.8048], ["O", 0.5346, 0.8763, 0.7852], ["Tb", 0.3571, 0.826, 0.9117], ["O", 0.3708, 0.8706, 0.987], ["O", 0.5709, 0.6706, 0.6709], ["Sc", 0.1718, 0.5366, 0.9081], ["O", 0.7396, 0.1824, 0.8029], ["O", 0.7508, 0.2242, 0.7072], ["O", 0.2021, 0.1966, 0.4741], ["O", 0.4765, 0.271, 0.9563], ["Sc", 0.6999, 0.0553, 0.6721], ["O", 0.0638, 0.8648, 0.7622], ["Sc", 0.3479, 0.3156, 0.9095], ["Tb", 0.4849, 0.7702, 0.7263], ["Tb", 0.2019, 0.8562, 0.612], ["O", 0.1497, 0.6885, 0.646], ["O", 0.3795, 0.3534, 0.4512], ["O", 0.0212, 0.2291, 0.9509], ["Tb", 0.5814, 0.5049, 0.6128], ["O", 0.9559, 0.084, 0.879], ["O", 0.0957, 0.5894, 0.4503], ["Sc", 0.0897, 0.398, 0.8187], ["O", 0.851, 0.894, 0.4462], ["Sc", 0.3964, 0.4745, 0.7503], ["O", 0.7752, 0.6839, 0.7631], ["O", 0.481, 0.4037, 0.5599], ["Sc", 0.3502, 0.0427, 0.6826], ["O", 0.2238, 0.9932, 0.9429], ["O", 0.7376, 0.2631, 0.4826], ["O", 0.7569, 0.2878, 0.8922], ["Sc", 0.1262, 0.7489, 0.8247], ["O", 0.7117, 0.551, 0.9566], ["O", 0.2744, 0.9423, 0.5498], ["Tb", 0.6225, 0.0534, 0.767], ["O", 0.4465, 0.1107, 0.7929], ["O", 0.4945, 0.2508, 0.8723], ["Sc", 0.3666, 0.8496, 0.5074], ["Sc", 0.9587, 0.6163, 0.6622], ["O", 0.6683, 0.6734, 0.5855], ["O", 0.1701, 0.441, 0.6704], ["Sc", 0.9201, 0.554, 0.7632], ["Tb", 0.8478, 0.8961, 0.6053], ["O", 0.9609, 0.109, 0.7563], ["Tb", 0.7584, 0.0586, 0.5009], ["O", 0.5219, 0.6168, 0.7693], ["O", 0.3069, 0.4593, 0.8727], ["O", 0.1459, 0.2103, 0.5941], ["Tb", 0.6739, 0.766, 0.8199], ["O", 0.5263, 0.1053, 0.7012], ["O", 0.6432, 0.9426, 0.6221], ["O", 0.3941, 0.9179, 0.4526], ["O", 0.7009, 0.9305, 0.7155], ["O", 0.3724, 0.1804, 0.5445], ["Sc", 0.1276, 0.0375, 0.7489], ["Sc", 0.6715, 0.7576, 0.5298], ["Tb", 0.1833, 0.7613, 0.7178], ["O", 0.0007, 0.3882, 0.7537], ["O", 0.8684, 0.0563, 0.6453], ["O", 0.4934, 0.5293, 0.4844], ["O", 0.5366, 0.4074, 0.7196], ["O", 0.4126, 0.1647, 0.6326], ["Tb", 0.6464, 0.3669, 0.8349], ["Sc", 0.6408, 0.6571, 0.9107], ["O", 0.2345, 0.6913, 0.8809], ["Tb", 0.3531, 0.548, 0.5381], ["O", 0.2415, 0.3644, 0.773]]}, "structure_after_r2scan": {"lattice_angstrom": [[10.88, 0.0, 0.0], [0.0, 10.88, 0.0], [0.0, 0.0, 31.492]], "sites_fractional": [["Si", 0.9746, 0.9865, 0.4382], ["Si", 0.2676, 0.2609, 0.4332], ["Si", 0.9987, 0.4997, 0.4218], ["Si", 0.2068, 0.6884, 0.4402], ["Si", 0.4971, 0.0032, 0.4288], ["Si", 0.792, 0.3032, 0.4362], ["Si", 0.4707, 0.4787, 0.4368], ["Si", 0.7647, 0.7752, 0.428], ["Si", 0.1322, 0.3698, 0.387], ["Si", 0.3757, 0.1301, 0.3872], ["Si", 0.1244, 0.8673, 0.3991], ["Si", 0.3632, 0.6162, 0.3921], ["Si", 0.6292, 0.3855, 0.3936], ["Si", 0.8778, 0.1347, 0.393], ["Si", 0.6215, 0.8781, 0.3863], ["Si", 0.8745, 0.6353, 0.3853], ["Si", 0.0017, 0.2479, 0.3455], ["Si", 0.2472, 0.9953, 0.3488], ["Si", 0.0065, 0.757, 0.346], ["Si", 0.2499, 0.4979, 0.3441], ["Si", 0.5062, 0.2556, 0.3467], ["Si", 0.7522, 0.0066, 0.3464], ["Si", 0.4942, 0.7456, 0.3471], ["Si", 0.748, 0.504, 0.3456], ["Si", 0.125, 0.125, 0.3023], ["Si", 0.375, 0.375, 0.3023], ["Si", 0.125, 0.625, 0.3023], ["Si", 0.375, 0.875, 0.3023], ["Si", 0.625, 0.125, 0.3023], ["Si", 0.875, 0.375, 0.3023], ["Si", 0.625, 0.625, 0.3023], ["Si", 0.875, 0.875, 0.3023], ["Si", 0.0, 0.0, 0.2591], ["Si", 0.25, 0.25, 0.2591], ["Si", 0.0, 0.5, 0.2591], ["Si", 0.25, 0.75, 0.2591], ["Si", 0.5, 0.0, 0.2591], ["Si", 0.75, 0.25, 0.2591], ["Si", 0.5, 0.5, 0.2591], ["Si", 0.75, 0.75, 0.2591], ["Si", 0.125, 0.375, 0.2159], ["Si", 0.375, 0.125, 0.2159], ["Si", 0.125, 0.875, 0.2159], ["Si", 0.375, 0.625, 0.2159], ["Si", 0.625, 0.375, 0.2159], ["Si", 0.875, 0.125, 0.2159], ["Si", 0.625, 0.875, 0.2159], ["Si", 0.875, 0.625, 0.2159], ["Si", 0.0, 0.25, 0.1727], ["Si", 0.25, 0.0, 0.1727], ["Si", 0.0, 0.75, 0.1727], ["Si", 0.25, 0.5, 0.1727], ["Si", 0.5, 0.25, 0.1727], ["Si", 0.75, 0.0, 0.1727], ["Si", 0.5, 0.75, 0.1727], ["Si", 0.75, 0.5, 0.1727], ["Si", 0.125, 0.125, 0.1296], ["Si", 0.375, 0.375, 0.1296], ["Si", 0.125, 0.625, 0.1296], ["Si", 0.375, 0.875, 0.1296], ["Si", 0.625, 0.125, 0.1296], ["Si", 0.875, 0.375, 0.1296], ["Si", 0.625, 0.625, 0.1296], ["Si", 0.875, 0.875, 0.1296], ["Si", 0.0009, 0.9983, 0.0843], ["Si", 0.2474, 0.2494, 0.0851], ["Si", 0.9993, 0.4997, 0.0871], ["Si", 0.2507, 0.7498, 0.0862], ["Si", 0.4983, 0.9997, 0.0849], ["Si", 0.7508, 0.249, 0.0858], ["Si", 0.4994, 0.5003, 0.0863], ["Si", 0.7527, 0.749, 0.0847], ["Si", 0.1167, 0.3719, 0.0427], ["Si", 0.364, 0.1197, 0.0404], ["Si", 0.1267, 0.8703, 0.0408], ["Si", 0.3716, 0.6202, 0.0424], ["Si", 0.6264, 0.3797, 0.0433], ["Si", 0.8769, 0.1252, 0.0405], ["Si", 0.6274, 0.874, 0.0409], ["Si", 0.8785, 0.6209, 0.042], ["Si", 0.9736, 0.2742, 0.9963], ["Si", 0.2608, 0.9746, 0.9932], ["Si", 0.0263, 0.7207, 0.9989], ["Si", 0.227, 0.5086, 0.0005], ["Si", 0.5137, 0.2339, 0.0055], ["Si", 0.7303, 0.0226, 0.9978], ["Si", 0.4791, 0.7651, 0.0018], ["Si", 0.7671, 0.485, 0.9981], ["O", 0.9337, 0.4591, 0.6211], ["Sc", 0.1738, 0.04, 0.8716], ["Tb", 0.4858, 0.028, 0.5792], ["O", 0.4259, 0.4058, 0.6433], ["O", 0.9665, 0.2663, 0.8248], ["O", 0.6709, 0.3268, 0.6356], ["O", 0.5135, 0.8355, 0.5438], ["Tb", 0.6279, 0.1695, 0.918], ["O", 0.2682, 0.6945, 0.4894], ["O", 0.9711, 0.7846, 0.9576], ["O", 0.4059, 0.639, 0.5962], ["O", 0.0669, 0.8761, 0.8617], ["O", 0.7676, 0.4312, 0.7784], ["O", 0.012, 0.6556, 0.7206], ["O", 0.6242, 0.5535, 0.8579], ["O", 0.1559, 0.9465, 0.6707], ["Tb", 0.9062, 0.8939, 0.9071], ["Sc", 0.8586, 0.2671, 0.7615], ["O", 0.3394, 0.9568, 0.8646], ["Sc", 0.0896, 0.3697, 0.6181], ["O", 0.2346, 0.446, 0.5836], ["Sc", 0.3685, 0.9397, 0.8019], ["Tb", 0.5367, 0.2591, 0.5076], ["O", 0.7644, 0.7718, 0.8836], ["O", 0.3405, 0.6182, 0.7079], ["O", 0.2272, 0.1529, 0.7079], ["O", 0.9021, 0.4055, 0.4466], ["Sc", 0.9064, 0.0704, 0.8171], ["O", 0.2699, 0.4443, 0.9556], ["Sc", 0.5334, 0.2742, 0.6741], ["O", 0.7817, 0.8873, 0.5379], ["O", 0.0473, 0.9638, 0.5899], ["O", 0.7998, 0.9239, 0.7999], ["O", 0.8275, 0.4973, 0.6967], ["Sc", 0.6748, 0.5286, 0.7337], ["Sc", 0.5439, 0.7722, 0.6184], ["O", 0.6229, 0.1319, 0.9913], ["O", 0.9923, 0.0402, 0.4866], ["Sc", 0.3492, 0.2907, 0.5933], ["O", 0.3955, 0.8918, 0.6369], ["O", 0.0111, 0.2578, 0.6664], ["O", 0.8653, 0.3759, 0.9853], ["Sc", 0.1409, 0.3136, 0.716], ["O", 0.2951, 0.7404, 0.7942], ["O", 0.6331, 0.1263, 0.5468], ["O", 0.4681, 0.4026, 0.8049], ["Sc", 0.303, 0.5515, 0.6465], ["O", 0.0516, 0.4264, 0.8821], ["O", 0.1297, 0.6156, 0.9796], ["Sc", 0.3646, 0.2473, 0.8183], ["O", 0.7045, 0.709, 0.4684], ["O", 0.2407, 0.2185, 0.8697], ["O", 0.3354, 0.9118, 0.7314], ["O", 0.0501, 0.5799, 0.8096], ["Sc", 0.9483, 0.2689, 0.8926], ["O", 0.7578, 0.004, 0.9468], ["Sc", 0.8367, 0.3383, 0.6634], ["O", 0.5799, 0.0746, 0.4644], ["O", 0.8853, 0.7691, 0.6578], ["Tb", 0.1627, 0.0973, 0.5322], ["O", 0.5057, 0.7518, 0.8702], ["Tb", 0.4151, 0.6014, 0.8369], ["Tb", 0.8776, 0.8331, 0.7324], ["Sc", 0.0528, 0.0856, 0.6411], ["O", 0.5124, 0.7206, 0.9539], ["O", 0.2023, 0.0515, 0.8054], ["O", 0.5408, 0.8733, 0.7858], ["Tb", 0.3574, 0.8208, 0.9123], ["O", 0.3739, 0.8703, 0.9871], ["O", 0.5751, 0.663, 0.6685], ["Sc", 0.1731, 0.5344, 0.9073], ["O", 0.7475, 0.1767, 0.804], ["O", 0.7582, 0.215, 0.7084], ["O", 0.2052, 0.2006, 0.4742], ["O", 0.4784, 0.2695, 0.9562], ["Sc", 0.7023, 0.0468, 0.6715], ["O", 0.0709, 0.8566, 0.7629], ["Sc", 0.3489, 0.3142, 0.9097], ["Tb", 0.4951, 0.7699, 0.7249], ["Tb", 0.2058, 0.8478, 0.6111], ["O", 0.1534, 0.6784, 0.6452], ["O", 0.3828, 0.3542, 0.4513], ["O", 0.0234, 0.2303, 0.9511], ["Tb", 0.589, 0.498, 0.6119], ["O", 0.9638, 0.0821, 0.8786], ["O", 0.0944, 0.588, 0.4501], ["Sc", 0.0968, 0.3932, 0.8187], ["O", 0.852, 0.8929, 0.4457], ["Sc", 0.4032, 0.4717, 0.7496], ["O", 0.7816, 0.6777, 0.7623], ["O", 0.4854, 0.3979, 0.5594], ["Sc", 0.3568, 0.037, 0.6819], ["O", 0.2259, 0.9922, 0.9432], ["O", 0.7413, 0.261, 0.4826], ["O", 0.7613, 0.2852, 0.8927], ["Sc", 0.1308, 0.748, 0.8232], ["O", 0.7139, 0.5487, 0.9564], ["O", 0.2801, 0.9384, 0.5493], ["Tb", 0.6295, 0.0511, 0.7666], ["O", 0.4523, 0.1085, 0.7932], ["O", 0.4965, 0.2527, 0.8722], ["Sc", 0.3681, 0.8434, 0.506], ["Sc", 0.963, 0.6096, 0.6613], ["O", 0.6733, 0.6682, 0.5841], ["O", 0.1783, 0.4313, 0.6703], ["Sc", 0.9274, 0.5485, 0.7627], ["Tb", 0.8501, 0.8896, 0.6039], ["O", 0.9701, 0.1025, 0.7562], ["Tb", 0.7618, 0.0543, 0.4988], ["O", 0.5286, 0.6146, 0.7681], ["O", 0.3082, 0.4558, 0.8716], ["O", 0.1519, 0.2021, 0.595], ["Tb", 0.6798, 0.7596, 0.8199], ["O", 0.5313, 0.0996, 0.7009], ["O", 0.6455, 0.9372, 0.6216], ["O", 0.3951, 0.9173, 0.4526], ["O", 0.6997, 0.9191, 0.7144], ["O", 0.3758, 0.1753, 0.5437], ["Sc", 0.1364, 0.029, 0.749], ["Sc", 0.6724, 0.7503, 0.5279], ["Tb", 0.1899, 0.756, 0.7165], ["O", 0.0079, 0.3828, 0.7535], ["O", 0.8717, 0.0497, 0.6452], ["O", 0.4972, 0.5308, 0.4842], ["O", 0.5426, 0.402, 0.7194], ["O", 0.4189, 0.1574, 0.6318], ["Tb", 0.6541, 0.3658, 0.8356], ["Sc", 0.644, 0.6571, 0.9109], ["O", 0.2384, 0.6868, 0.8796], ["Tb", 0.3551, 0.5419, 0.5371], ["O", 0.2493, 0.3596, 0.7727]]}, "definitions": "The barrier for holes is the channel's valence edge less the insulator's, and that for electrons is the insulator's conduction edge less the channel's. By our own rule, the glass's valence edge passes over one filled level for every 20 anions, which in oxides usually puts it 0.2 to 0.7 eV under the highest, and with nitrogen can put it further. Its conduction edge passes over up to as many empty levels that are spread over fewer than ten atoms.", "run_times": ["r²SCAN and HSE06 on the channel's crystal in our DFT code (8 atoms): 26 s on 16 vCPUs (Intel Xeon).", "melt, quench and vibrations of the glass with PET-MAD, 6 runs (100 atoms): 1,749 to 2,711 s each on 4 vCPUs (AMD EPYC).", "r²SCAN relaxation of the glass in our DFT code, 6 runs (100 atoms): 180 to 730 s each on 16 vCPUs (AMD EPYC, Intel Xeon).", "levels of the glass in our DFT code, once with HSE06 and twice with dielectric-dependent PBE0, 6 runs (100 atoms): 211 to 545 s each on 16 vCPUs (AMD EPYC, Intel Xeon).", "melt and quench of the insulator on the channel with PET-MAD, 10 runs (219 atoms): 532 to 1,207 s each on 16 vCPUs (AMD EPYC, Intel Xeon).", "r²SCAN relaxation of the stack in our DFT code, 10 runs (219 atoms): 108 to 505 s each on 16 vCPUs (AMD EPYC, Intel Xeon)."]}